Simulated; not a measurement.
{"formula": "LaAlO3", "space_group": "R-3c", "property": "a dopant's or impurity's charge states, levels and formation energy", "of": {"defect": "Au on Al's site"}, "series": ["Guests on Al's site in LaAlO3 (R-3c)", "Au on Al's site in different crystals"], "results": {"r²SCAN": {"method": {"name": "r²SCAN supercell at one k-point, searched from several starting structures in PBEsol, corrected for its size, and set against HSE06's band edges", "program": "VASP 6.6.1 for the supercells and the alignment of the band edges, and our DFT code for the host's permittivities, gap in HSE06 and competing phases, with our own scripts for the search, the relaxations and the size correction", "known_error": "As it's run here, against 33 measured levels of 4d and 5d metals on a site (21 in Si or Ge), this method was 0.18 eV off on average, or 14% of the gap (35% at worst), and mostly too high, where guessing mid-gap is 26% off. Any that it didn't find in the gap (5) count as at its edge. That passed our mark. The tests of the method as it's run here weren't blind: the calculation, and our rules for which values count, were refined after results on those cases had been seen, though nothing was fitted to them. Formation energies were checked only for 8 interstitial 3d metals in Si, and were 0.43 eV (16%) from measured ones on average, and mostly too low.", "formation_energies": "They are VASP's, and aren't shifted to our DFT code's, since no repeat in that code gave one. Only one of the host's elements is set by our DFT code's formation energy of the host. VASP's PAW files here are lighter, and on 247 binary compounds such files' formation energies differed from our DFT code's by 2% on average, but by up to 0.6 eV an ion in oxides."}, "values": {"stable_charges": null, "transition_levels": null, "formation_energy_with_fermi_level_at_valence_band_top_eV": null, "formation_energy_with_fermi_level_in_mid_gap_eV": null}}, "HSE06": {"method": {"name": "HSE06 supercell at one k-point, with the atoms relaxed from where r²SCAN left them after a search in PBEsol, and corrected for its size", "program": "Our DFT code, after the semilocal runs in VASP 6.6.1, with our own scripts for the search, the relaxations and the size correction", "known_error": "As it's run here, against 33 measured levels of 4d and 5d metals on a site (21 in Si or Ge), this method was 0.12 eV off on average, or 10% of the gap (32% at worst), and mostly too high, where guessing mid-gap is 26% off. Any that it didn't find in the gap (6) count as at its edge. That passed our mark. The tests of the method as it's run here weren't blind: the calculation, and our rules for which values count, were refined after results on those cases had been seen, though nothing was fitted to them."}, "values": {"stable_charges": null, "transition_levels": null}}, "DD-RSH-CAM": {"method": {"name": "DD-RSH-CAM supercell at one k-point, with the atoms relaxed from where r²SCAN left them after a search in PBEsol, and corrected for its size", "program": "Our DFT code, after the semilocal runs in VASP 6.6.1, with our own scripts for the search, the relaxations and the size correction", "known_error": "As it's run here, against 31 measured levels of 4d and 5d metals on a site (21 in Si or Ge), this method was 0.17 eV off on average, or 13% of the gap (32% at worst), and mostly too high, where guessing mid-gap is 25% off. Any that it didn't find in the gap (6) count as at its edge. That passed our mark. It gave no value for 2 more. The tests of the method as it's run here weren't blind: the calculation, and our rules for which values count, were refined after results on those cases had been seen, though nothing was fitted to them."}, "values": {"stable_charges": null, "transition_levels": null}}}, "explaining_quantities": {"about": "These are for the first supercell, and the charges that came out stable, except those whose energy is only an estimate. Each functional relaxes from the last one's structure, and stops once it's predicted to gain under 8 meV more (16 in r²SCAN, after its first step), so distances may be a few hundredths of an Å off its own minimum, or still the last one's. One k-point can split bonds that should be equal, by as much as 6% for a soft centre in a narrow gap, and so a splitting of that size doesn't show a real distortion. A guest's move off its site may be false too. Orbitals are Kohn–Sham ones at the supercell's one k-point, which misses the band edges, and count from that functional's own valence-band top with no correction for the cell's charge, so they aren't transition levels. The nearest atoms needn't all be bonded.", "host_band_edges_on_r²SCAN's_structure_with_the_mean_potentials_aligned": {"r²SCAN": {"valence_band_top_eV": 0.0, "conduction_band_bottom_eV": 4.39}, "HSE06": {"valence_band_top_eV": -0.78, "conduction_band_bottom_eV": 4.54}}, "r²SCAN": {"moments_and_shares": "within VASP's atomic spheres", "nearest_atoms_of_the_replaced_atom_Å": {"O": [1.9, 1.9, 1.9, 1.9, 1.9, 1.9]}, "by_charge": {"+2": {"is_settled": false, "nearest_atoms_Å": {"O": [1.97, 1.97, 1.97, 1.97, 1.97, 1.97]}, "guest_off_its_site_Å": 0.0, "largest_move_of_a_host_atom_Å": 0.19, "the_cell's_moment_μB": 0, "highest_filled_orbital": {"eV": -0.14, "percent_on_the_guest": 0}, "lowest_empty_orbital": {"eV": 1.92, "percent_on_the_guest": 43}}, "+1": {"is_settled": false, "nearest_atoms_Å": {"O": [1.98, 1.98, 1.99, 1.99, 2.13, 2.14]}, "guest_off_its_site_Å": 0.0, "largest_move_of_a_host_atom_Å": 0.32, "the_cell's_moment_μB": 1, "moment_on_the_guest_μB": 0.41, "highest_filled_orbital": {"eV": 1.15, "percent_on_the_guest": 40}, "lowest_empty_orbital": {"eV": 2.15, "percent_on_the_guest": 46}}, "0": {"is_settled": false, "nearest_atoms_Å": {"O": [2.09, 2.09, 2.09, 2.09, 2.11, 2.11]}, "guest_off_its_site_Å": 0.0, "largest_move_of_a_host_atom_Å": 0.32, "the_cell's_moment_μB": 2, "moment_on_the_guest_μB": 0.94, "highest_filled_orbital": {"eV": 1.5, "percent_on_the_guest": 45}, "lowest_empty_orbital": {"eV": 2.72, "percent_on_the_guest": 53}}, "-2": {"is_settled": false, "nearest_atoms_Å": {"O": [1.97, 1.98, 2.31, 2.45, 2.68], "La": [2.78]}, "guest_off_its_site_Å": 0.87, "largest_move_of_a_host_atom_Å": 0.76, "the_cell's_moment_μB": 0, "highest_filled_orbital": {"eV": 1.3}, "lowest_empty_orbital": {"eV": 4.93, "percent_on_the_guest": 1}}}}, "HSE06": {"moments_and_shares": "Hirshfeld's and Voronoi's, in our DFT code", "nearest_atoms_of_the_replaced_atom_Å": {"O": [1.9, 1.9, 1.91, 1.91, 1.91, 1.91]}, "by_charge": {"+2": {"is_settled": false, "nearest_atoms_Å": {"O": [1.95, 1.95, 1.95, 1.95, 1.95, 1.95]}, "guest_off_its_site_Å": 0.0, "largest_move_of_a_host_atom_Å": 0.17, "the_cell's_moment_μB": 0, "highest_filled_orbital": {"eV": -0.13, "percent_on_the_guest": 0}, "lowest_empty_orbital": {"eV": 3.34, "percent_on_the_guest": 38}}, "+1": {"is_settled": false, "nearest_atoms_Å": {"O": [1.97, 1.97, 1.97, 1.97, 2.13, 2.13]}, "guest_off_its_site_Å": 0.0, "largest_move_of_a_host_atom_Å": 0.3, "the_cell's_moment_μB": 1, "moment_on_the_guest_μB": 0.42, "highest_filled_orbital": {"eV": 1.15, "percent_on_the_guest": 33}, "lowest_empty_orbital": {"eV": 3.39, "percent_on_the_guest": 41}}, "0": {"is_settled": false, "nearest_atoms_Å": {"O": [2.08, 2.08, 2.09, 2.08, 2.1, 2.1]}, "guest_off_its_site_Å": 0.0, "largest_move_of_a_host_atom_Å": 0.31, "the_cell's_moment_μB": 2, "moment_on_the_guest_μB": 0.97, "highest_filled_orbital": {"eV": 1.48, "percent_on_the_guest": 36}, "lowest_empty_orbital": {"eV": 4.02, "percent_on_the_guest": 48}}, "-2": {"is_settled": false, "nearest_atoms_Å": {"O": [1.96, 1.98, 2.3, 2.45, 2.68], "La": [2.78]}, "guest_off_its_site_Å": 0.86, "largest_move_of_a_host_atom_Å": 0.73, "the_cell's_moment_μB": 0, "highest_filled_orbital": {"eV": 1.46, "percent_on_the_guest": 38}, "lowest_empty_orbital": {"eV": 6.07, "percent_on_the_guest": 1}}}}, "DD-RSH-CAM": {"moments_and_shares": "Hirshfeld's and Voronoi's, in our DFT code", "nearest_atoms_of_the_replaced_atom_Å": {"O": [1.9, 1.9, 1.9, 1.9, 1.91, 1.91]}, "by_charge": {"+2": {"is_settled": false, "nearest_atoms_Å": {"O": [1.94, 1.94, 1.94, 1.94, 1.94, 1.94]}, "guest_off_its_site_Å": 0.0, "largest_move_of_a_host_atom_Å": 0.17, "the_cell's_moment_μB": 0, "highest_filled_orbital": {"eV": -0.14, "percent_on_the_guest": 0}, "lowest_empty_orbital": {"eV": 4.56, "percent_on_the_guest": 38}}, "+1": {"is_settled": false, "nearest_atoms_Å": {"O": [1.96, 1.96, 1.96, 1.96, 2.13, 2.13]}, "guest_off_its_site_Å": 0.0, "the_cell's_moment_μB": 1, "moment_on_the_guest_μB": 0.42, "highest_filled_orbital": {"eV": 0.96, "percent_on_the_guest": 30}, "lowest_empty_orbital": {"eV": 4.6, "percent_on_the_guest": 41}}, "0": {"is_settled": false, "nearest_atoms_Å": {"O": [2.08, 2.08, 2.08, 2.08, 2.1, 2.1]}, "guest_off_its_site_Å": 0.0, "largest_move_of_a_host_atom_Å": 0.31, "the_cell's_moment_μB": 2, "moment_on_the_guest_μB": 0.99, "highest_filled_orbital": {"eV": 1.21, "percent_on_the_guest": 33}, "lowest_empty_orbital": {"eV": 5.31, "percent_on_the_guest": 49}}, "-1": {"is_settled": false, "nearest_atoms_Å": {"O": [2.09, 2.09, 2.12, 2.12, 2.28, 2.28]}, "guest_off_its_site_Å": 0.04, "largest_move_of_a_host_atom_Å": 0.46, "the_cell's_moment_μB": 1, "moment_on_the_guest_μB": 0.58, "highest_filled_orbital": {"eV": 2.14, "percent_on_the_guest": 43}, "lowest_empty_orbital": {"eV": 6.04, "percent_on_the_guest": 56}}, "-2": {"is_settled": false, "nearest_atoms_Å": {"O": [1.97, 1.99, 2.31, 2.46, 2.68], "La": [2.79]}, "guest_off_its_site_Å": 0.84, "largest_move_of_a_host_atom_Å": 0.73, "the_cell's_moment_μB": 0, "highest_filled_orbital": {"eV": 1.54, "percent_on_the_guest": 38}, "lowest_empty_orbital": {"eV": 7.11, "percent_on_the_guest": 1}}}}}, "structure": {"host": {"relaxed_in": "r²SCAN", "relaxed_by": "our DFT code", "cell": {"a": 5.369, "c": 13.111}, "sites": [["La", "6a", 0, 0, 0.25], ["Al", "6b", 0, 0, 0], ["O", "18e", 0.47, 0, 0.25]], "starting_structure": "a measured one from the Crystallography Open Database"}, "defect_in_r²SCAN": {"supercell_vectors_Å": [[-5.369, 3.1, 8.74], [-5.369, -3.1, -8.74], [0.0, -6.199, 8.74]], "the_16_nearest_atoms_from_the_guest_by_charge_Å": {"+2, not settled": [["O", -0.31, -1.59, -1.12], ["O", 0.3, 1.59, 1.12], ["O", 1.19, -1.06, 1.16], ["O", -1.19, 1.06, -1.16], ["O", 1.54, 0.5, -1.12], ["O", -1.55, -0.49, 1.12], ["La", -0.01, 0.0, -3.34], ["La", 0.0, 0.01, 3.34], ["La", -2.79, -1.59, -1.11], ["La", 2.79, 1.59, 1.12], ["La", -0.02, -3.22, 1.12], ["La", 0.02, 3.22, -1.11], ["La", 2.78, -1.63, -1.11], ["La", -2.78, 1.63, 1.12], ["Al", 2.72, 1.58, -2.22], ["Al", 2.73, -1.57, 2.22]], "+1, not settled": [["O", 1.36, 0.55, -1.34], ["O", -1.36, -0.55, 1.34], ["O", 1.41, -1.05, 0.93], ["O", -1.41, 1.05, -0.93], ["O", 0.41, 1.72, 1.2], ["O", -0.41, -1.73, -1.19], ["La", -0.01, 3.16, -1.09], ["La", 0.01, -3.16, 1.09], ["La", 0.0, -0.03, -3.35], ["La", 0.0, 0.03, 3.35], ["La", 2.74, -1.6, -1.13], ["La", -2.75, 1.6, 1.13], ["La", 2.78, 1.58, 1.11], ["La", -2.78, -1.58, -1.11], ["Al", -2.72, -1.57, 2.21], ["Al", 2.72, 1.57, -2.21]], "0, not settled": [["O", 1.44, 0.57, -1.41], ["O", -1.44, -0.57, 1.41], ["O", -1.48, 1.12, -0.97], ["O", 1.48, -1.11, 0.97], ["O", 0.42, 1.69, 1.19], ["O", -0.42, -1.7, -1.18], ["La", -0.01, 3.12, -1.1], ["La", 0.01, -3.12, 1.1], ["La", 0.0, 0.01, 3.32], ["La", 0.0, -0.01, -3.32], ["La", -2.73, 1.57, 1.11], ["La", 2.73, -1.57, -1.11], ["La", -2.77, -1.56, -1.1], ["La", 2.77, 1.56, 1.1], ["Al", -2.73, -1.57, 2.22], ["Al", 2.73, 1.57, -2.23]], "-2, not settled": [["O", -0.88, -1.76, -0.16], ["O", 1.66, 1.07, -0.14], ["O", -1.64, 1.6, -0.27], ["O", 1.07, -0.72, 2.08], ["O", -1.78, -0.26, 1.98], ["La", -0.26, 0.36, -2.74], ["O", 0.0, 2.0, 1.97], ["La", 2.58, -1.22, -0.31], ["O", 1.0, -1.8, -2.45], ["Al", -0.25, -2.86, -1.45], ["La", -3.02, -1.17, -0.28], ["La", -0.21, -2.72, 1.88], ["La", -0.21, 3.4, -0.27], ["Al", 2.53, 1.93, -1.45], ["O", 1.19, -3.31, -0.28], ["O", 0.97, 2.46, -2.43]]}}}, "notes": {"on all the methods": ["Charges from +2 to −2 were calculated, in a supercell of 80 atoms whose images lie 10.7 Å apart. There, at one mean-value k-point, away from Γ, VASP relaxed 21 defect structures with PBEsol, and then, with r²SCAN, the best at each charge that the defect held. A relaxation stops, often at its first step in the second functional, once it is predicted to gain under 4 meV more in the first or 8 meV in the second (16 after its first step), and that gain is counted. One that runs out of steps may have up to 50 meV left. The size correction (after Kumagai and Oba) uses a static permittivity of 26 to 29 by axis.", "An electron that might trap itself beside it wasn't sought.", "Only the nearest neighbours are listed, so longer bonds may be left out.", "Every value leaves out spin–orbit coupling, which in r²SCAN hardly changes the host's gap. It is strong in the 5d shell of Au, so any level or spin that involves that shell is less sure.", "The host was relaxed with its symmetry kept. On a coarser k-mesh that both codes took, VASP's gap with the supercell's PAW files differs from our DFT code's in HSE06 by +0.005 eV (+0.1%), and in DD-RSH-CAM by +0.012 eV (+0.2%).", "DD-RSH-CAM's share of exact exchange comes from the electronic permittivity in r²SCAN, and wasn't made self-consistent. Fitted to the screening in the random-phase approximation on r²SCAN's bands, its inverse range is 1.53 Å⁻¹.", "The search can miss a lower structure. In the quickest 59 settled defects of a random sample, twelve further random starting structures at each charge that they held lowered the least energy at some Fermi level by over 0.1 eV in 8, in r²SCAN's first supercell, and by up to 1.3 eV (26% of that gap). This record's search had no such random structures.", "To scale any error here, 0.1 eV is 1.9% of this crystal's gap in HSE06. The tests and other runs of ours that the methods' notes cite mostly used earlier builds of the programs."], "on r²SCAN": ["The band edges are HSE06's, by our DFT code, 5.3 eV apart, with the top placed by VASP. Aligned by the mean electrostatic potential, HSE06's valence-band top lies 0.78 eV below r²SCAN's, and its conduction-band bottom 0.14 eV above r²SCAN's, whose gap is 4.39 eV with the supercell's settings. Unless it is said below, a deep level stays put while those edges move, so its depth changes by that edge's shift.", "The defect's levels aren't settled, since at a charge of −2 a run didn't finish or didn't settle.", "The study goes on without counting those runs of the defect, so none of the numbers below is settled. As the Fermi level rises through the gap, the defect's charge goes from +2 to +1, then 0, then −2. (+2/+1) lies 2.09 eV above the valence-band top and 3.23 eV below the conduction-band bottom. (+1/0) lies 2.51 eV above the valence-band top and 2.81 eV below the conduction-band bottom. (0/−2) lies 3.18 eV above the valence-band top and 2.14 eV below the conduction-band bottom. It takes more than one electron at once (negative U), and there the charge −1 lies 0.19 eV higher.", "At a charge of 0, with two unpaired electrons and 48% of the atoms' spin on one Au, it has 6 O at 2.10 Å, where Al had 6 O at 1.90 Å. At a charge of +1, with one unpaired electron and 82% of the atoms' spin on one Au and two O, it has 6 O at 1.98 to 2.14 Å, where Al had 6 O at 1.90 Å. At a charge of +2, it has 6 O at 1.97 Å, where Al had 6 O at 1.90 Å. At a charge of −2, it has 3 O at 1.97 to 2.31 Å, where Al had 6 O at 1.90 Å (of which 3 O are now 2.45 to 2.81 Å away), and lies 0.9 Å off the site, and one O atom has moved 0.8 Å away from the defect's site.", "Formation energy, not settled: 4.30 eV with the Fermi level in mid-gap (−0.30 eV at the valence-band top and 0.02 eV at the conduction-band bottom), under the conditions of growth that favour the defect most, with chemical potentials, counted from the elements at 0 K, of 0.00 eV for Au and −7.22 eV for Al, in equilibrium with elemental Au, O₂ gas at 1000 K and 1 bar and solid La₂O₃ from the Materials Project. Where the energy is below zero, the defect would form until it had moved the Fermi level.", "At a charge of +1 the defect can capture an electron from the conduction-band bottom, which frees 2.81 eV. Its luminescence isn't settled, since its levels aren't, so these numbers are only for information. The atoms then move, by 1.8 amu^½ Å in mass-weighted distance, and give 1.21 eV to phonons, so the emission peaks at 1.61 eV. Of that relaxation, 0.39 eV is the correction for the cell's size, mostly for the ions' polarisation beyond it. The motion and its forces are only those within the cell. By the forces that set off that motion, the phonons' mean energy is 85 meV, and so the Huang–Rhys factor is 14. That makes the band 0.76 eV wide at half its height in the cold, and 0.78 eV at 300 K. The two states' parabolas cross 0.53 eV up, which is the classical barrier to capture without light. Any error in HSE06's gap passes into these energies.", "At a charge of +2 and −2 at least one starting structure didn't settle, or moved atoms too far out for this cell, and is left out. Where Au has a partly filled d or f shell, its levels are less sure, since r²SCAN misplaces such a shell. The spin isn't settled, since with no unpaired electrons the charge of 0 lies only about 0.14 eV higher than with two. Much of the conduction-band bottom lies on La, whose 4f levels r²SCAN misplaces, so the defect's levels are less sure than usual.", "The chemical potentials rest on energies at 0 K in r²SCAN, by our DFT code, of the elements, the host and any competing phases, each relaxed within its symmetry and searched for lower magnetic states in small cells. Those phases were picked from lists of known and predicted crystals by earlier calculations and learned potentials' estimates, so one may have been missed. Unmeasured cells that seem to be only the host with a little of the guest weren't counted."], "on HSE06": ["The defect's levels aren't settled, since at a charge of −2 a run didn't finish or didn't settle. The study goes on without counting those runs of the defect, so none of the numbers below is settled.", "Our DFT code then relaxed the perfect cell and six of the defect's structures in HSE06, on the same lattice. The perfect cell's atoms moved by up to 0.03 Å, which gained 0.03 eV, and the defect's structures were given the same moves beforehand. The valence-band top and the gap of 5.48 eV are HSE06's by our DFT code for the crystal's own cell, whose atoms were relaxed likewise, but on a k-mesh and with its symmetry kept. That widened the gap by 0.16 eV.", "At each structure's end our DFT code searched for a lower electronic state, with the net spin free. The atoms were held in that search, so it can miss a state that is lower only once they have moved. For the states that count it found none more than 0.03 eV lower.", "As the Fermi level rises through the gap, the defect's charge goes from +2 to +1, then 0, then −2. (+2/+1) lies 1.98 eV above the valence-band top and 3.50 eV below the conduction-band bottom. (+1/0) lies 2.39 eV above the valence-band top and 3.09 eV below the conduction-band bottom. (0/−2) lies 3.09 eV above the valence-band top and 2.38 eV below the conduction-band bottom. It takes more than one electron at once, but there the charge −1 lies 0.07 eV higher, so near that a negative U isn't shown.", "Counting from the valence-band top, the study from r²SCAN's energies, in HSE06's gap of 5.32 eV on r²SCAN's structure, has (+2/+1) at 2.09 eV; (+1/0) at 2.51 eV; (0/−2) at 3.18 eV.", "At a charge of 0, with two unpaired electrons and 48% of the atoms' spin on one Au, it has 6 O at 2.09 Å, where Al had 6 O at 1.91 Å. At a charge of +1, with one unpaired electron and 81% of the atoms' spin on one Au and two O, it has 6 O at 1.97 to 2.13 Å, where Al had 6 O at 1.91 Å. At a charge of +2, it has 6 O at 1.95 Å, where Al had 6 O at 1.91 Å. At a charge of −2, it has 3 O at 1.96 to 2.30 Å, where Al had 6 O at 1.91 Å (of which 3 O are now 2.45 to 2.81 Å away), and lies 0.9 Å off the site, and one O atom has moved 0.7 Å away from the defect's site.", "The defect's own relaxation in HSE06 gained 0.07 eV at +2, 0.04 eV at +1, 0.03 eV at 0, 0.03 eV at −1 and 0.04 eV at −2.", "At a charge of −2 the defect can capture a hole from the valence-band top, which frees 3.02 eV. Its luminescence isn't settled, since its levels aren't, so these numbers are only for information. The atoms then move, by 13.5 amu^½ Å in mass-weighted distance, and give 1.67 eV to phonons, so the emission peaks at 1.36 eV. Of that relaxation, 0.41 eV is the correction for the cell's size, mostly for the ions' polarisation beyond it. The motion and its forces are only those within the cell. By the forces that set off that motion, the phonons' mean energy is 40 meV, and so the Huang–Rhys factor is 42. That makes the band 0.61 eV wide at half its height in the cold, and 0.75 eV at 300 K. The two states' parabolas cross 0.28 eV up, which is the classical barrier to capture without light. Any error in HSE06's gap passes into these energies. This capture is at the level (−1/−2), 3.02 eV above the valence-band top and 2.45 eV below the conduction-band bottom. That isn't among the levels above, since the state at a charge of −1 misses being stable by 0.07 eV where it comes nearest. In that state, with one unpaired electron and 53% of the atoms' spin on one Au, it has 6 O at 2.09 to 2.28 Å, where Al had 6 O at 1.91 Å.", "At a charge of +2 and −2 at least one starting structure didn't settle, or moved atoms too far out for this cell, and is left out. Where Au has a partly filled d or f shell, its levels are less sure, since its starting structures and spins come from semilocal functionals, and a hybrid too can misplace such a shell. Much of the conduction-band bottom lies on La, whose 4f levels r²SCAN misplaces, so the defect's levels are less sure than usual."], "on DD-RSH-CAM": ["The defect's levels aren't settled, since at a charge of −2 a run didn't finish or didn't settle. The study goes on without counting those runs of the defect, so none of the numbers below is settled.", "Our DFT code then relaxed the perfect cell and six of the defect's structures in DD-RSH-CAM, on the same lattice. The perfect cell's atoms moved by up to 0.02 Å, which gained 0.02 eV, and the defect's structures were given the same moves beforehand. The valence-band top and the gap of 6.42 eV are DD-RSH-CAM's by our DFT code for the crystal's own cell, whose atoms were relaxed likewise, but on a k-mesh and with its symmetry kept. That widened the gap by 0.10 eV. DD-RSH-CAM's share of exact exchange falls from 100% at short range to 23% at long range, which is the inverse of the crystal's electronic permittivity, and is half way between at 0.3 Å.", "At each structure's end our DFT code searched for a lower electronic state, with the net spin free. The atoms were held in that search, so it can miss a state that is lower only once they have moved. For the states that count it found none more than 0.03 eV lower.", "Counting from the valence-band top, the study from r²SCAN's energies, in HSE06's gap of 5.3 eV, has (+2/+1) at 2.09 eV; (+1/0) at 2.51 eV; (0/−2) at 3.18 eV. That puts (+2/+1) 3.23 eV, (+1/0) 2.81 eV and (0/−2) 2.14 eV below HSE06's conduction-band bottom.", "At a charge of 0, with two unpaired electrons and 47% of the atoms' spin on one Au, it has 6 O at 2.09 Å, where Al had 6 O at 1.90 Å. At a charge of +1, with one unpaired electron and 83% of the atoms' spin on one Au and two O, it has 6 O at 1.96 to 2.13 Å, where Al had 6 O at 1.90 Å. At a charge of −1, with one unpaired electron and 53% of the atoms' spin on one Au, it has 6 O at 2.09 to 2.28 Å, where Al had 6 O at 1.90 Å. At a charge of +2, it has 6 O at 1.94 Å, where Al had 6 O at 1.90 Å. At a charge of −2, it has 3 O at 1.97 to 2.31 Å, where Al had 6 O at 1.90 Å (of which 3 O are now 2.46 to 2.80 Å away), and lies 0.8 Å off the site, and one O atom has moved 0.7 Å away from the defect's site.", "The defect's own relaxation in DD-RSH-CAM gained 0.10 eV at +2, 0.05 eV at +1, 0.04 eV at 0, 0.04 eV at −1 and 0.05 eV at −2.", "At a charge of +1 the defect can capture an electron from the conduction-band bottom, which frees 3.64 eV. Its luminescence isn't settled, since its levels aren't, so these numbers are only for information. The atoms then move, by 1.8 amu^½ Å in mass-weighted distance, and give 1.49 eV to phonons, so the emission peaks at 2.15 eV. Of that relaxation, 0.41 eV is the correction for the cell's size, mostly for the ions' polarisation beyond it. The motion and its forces are only those within the cell. By the forces that set off that motion, the phonons' mean energy is 90 meV, and so the Huang–Rhys factor is 17. That makes the band 0.86 eV wide at half its height in the cold, and 0.89 eV at 300 K. The two states' parabolas cross 0.78 eV up, which is the classical barrier to capture without light. Any error in DD-RSH-CAM's gap passes into these energies.", "At a charge of +2 and −2 at least one starting structure didn't settle, or moved atoms too far out for this cell, and is left out. Where Au has a partly filled d or f shell, its levels are less sure, since its starting structures and spins come from semilocal functionals, and a hybrid too can misplace such a shell. Much of the conduction-band bottom lies on La, whose 4f levels r²SCAN misplaces, so the defect's levels are less sure than usual."]}, "run_times": ["HSE06 single point, with a search for lower states, in our DFT code, 2 runs (80 atoms): 240 to 627 s each on 8 vCPUs (AMD EPYC).", "HSE06 relaxation, with a search for lower states, in our DFT code, 8 runs (80 atoms): 300 to 3,851 s each on 8 vCPUs (AMD EPYC, Intel Xeon).", "HSE06 band edges of the host in our DFT code (10 atoms): 9 s on 16 vCPUs (AMD EPYC).", "HSE06 relaxation of the host's own cell in our DFT code (10 atoms): 35 s on 8 vCPUs (Intel Xeon).", "HSE06 band edges of the host in our DFT code (10 atoms): 36 s on 8 vCPUs (Intel Xeon).", "DD-RSH-CAM single point, with a search for lower states, in our DFT code, 2 runs (80 atoms): 349 to 473 s each on 8 vCPUs (AMD EPYC).", "DD-RSH-CAM relaxation, with a search for lower states, in our DFT code, 7 runs (80 atoms): 354 to 6,274 s each on 8 vCPUs (AMD EPYC, Intel Xeon).", "DD-RSH-CAM band edges of the host in our DFT code (10 atoms): 19 s on 16 vCPUs (AMD EPYC).", "DD-RSH-CAM relaxation of the host's own cell in our DFT code (10 atoms): 54 s on 8 vCPUs (Intel Xeon).", "DD-RSH-CAM band edges of the host in our DFT code (10 atoms): 38 s on 8 vCPUs (AMD EPYC)."]}